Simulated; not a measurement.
{"formula": "Mg2AuZn", "space_group": "Cmcm", "property": "orbital make-up of the electronic states", "method": {"name": "r²SCAN, with Löwdin's projections of the states", "program": "our DFT code", "known_error": "In our tests on 61 crystals, our DFT code and VASP agreed within 0.05 eV on a centre and 1 point on a share nine times in ten, but another choice of orbitals often changes a share by 10 to 60% of itself, and typically moves a centre by 0.1 eV, or by 0.3 for an early metal's d and 0.7 for a metal's p."}, "notes": ["Our DFT code projects the states on free atoms' orbitals, made orthogonal by Löwdin's method, and our own script averages over energy, so counts and shares are approximate.", "A shell's centre is the mean energy of the middle 80% of its filled states, over all its element's atoms, and its marks are the means around their 10% and 90% points. Its count includes its share of the bonds, so a formally empty shell has one too.", "In our tests against measurement (in arXiv:1505.05245 and arXiv:2007.11150), r²SCAN put the d states of Zn and Cd 1.6 to 3.2 eV too high.", "Energies are from the Fermi level, and states are counted down to −12 eV, or −17 for Zn 3d. A shell may have gaps between its marks, so its centre is a mean and needn't be a level. Weight in a distant band can pull a mark far out, and the centre too.", "Densities of states are of both spins, and are converged to about 5%, except beside narrow peaks and in dips. Those at the Fermi level are averaged over about 0.1 eV, so beside a steep edge they take in its tail.", "These states are calculated without spin–orbit coupling, which would split Au 5d."], "caution": "Some of these results are doubtful; see the notes after them.", "structure": {"cell": {"a": 8.246, "b": 6.938, "c": 5.006}, "sites": [["Mg", "8g", 0.1846, 0.3457, 0.25], ["Au", "4c", 0, 0.6711, 0.25], ["Zn", "4a", 0, 0, 0]], "relaxed_in": "r²SCAN", "starting_structure": "a guess, made by putting other elements into another crystal's structure, and relaxing or resizing it with learned potentials"}, "values": {"filled_shells": {"Au 5d": {"electrons_per_atom": 9.8, "centre_eV": -5.43, "lower_mark_eV": -6.2, "upper_mark_eV": -4.6}, "Zn 3d": {"electrons_per_atom": 10.0, "centre_eV": -7.78, "lower_mark_eV": -8.2, "upper_mark_eV": -7.1}}, "states_at_the_fermi_level_per_eV_per_atom": 0.24, "mean_states_per_eV_per_atom_in_ranges_from_the_fermi_level": {"−1.5 to 0 eV": 0.31, "−0.3 to 0 eV": 0.22, "0 to 0.3 eV": 0.23, "0 to 1.5 eV": 0.27}, "shares_at_the_fermi_level_percent": {"Au 5d": 4, "Zn 3d": 1, "the rest": 96}, "states_at_the_fermi_level_per_eV_per_atom_of_its_element": {"Au 5d": 0.036, "Zn 3d": 0.006}}, "ground_state": {"method": "r²SCAN", "program": "our DFT code", "energy_above_hull_meV_per_atom": 5, "magnetic_order": "none"}, "notes_on_the_results": {"notes": ["Within 1.5 eV of the Fermi level the density of states, per eV and atom and averaged over about 0.1 eV, is highest (0.36) at −1.10 eV. Within 1.5 eV of the Fermi level it is lowest (0.22) at −0.10 eV.", "The rest of the states lies in shells that aren't named, such as most elements' outer s, or in no orbital, as between the atoms. At the Fermi level it is so large that the named shells are a poor description. Most metals' empty p shells aren't projected on, so their neighbours' counts and shares take in part of that weight.", "The remaining notes are on the crystal's structure and ground state.", "Learned potentials relaxed some other structures of this formula and put them higher, and DFT didn't calculate them, so one may still be lower."]}, "run_times": {"this_property": ["Our DFT code, r²SCAN single point with density of states (8 atoms, 7×7×7 k-mesh, 13×13×13 k-mesh for the density of states): 16 s on 16 vCPUs (AMD EPYC)."]}}